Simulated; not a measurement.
{"formula": "MoNF3", "space_group": "P-1", "property": "spin–orbit splittings at the band edges", "method": {"name": "r²SCAN with spin–orbit coupling", "program": "dft", "known_error": "In our tests on 11 semiconductors with no atom heavier than tellurium, r²SCAN's split-off energies were typically 5% under the measured ones (in Carrier and Wei, arXiv:cond-mat/0403409), while its gaps are usually too narrow, and its spin splittings have had only one test against measurement (Sakano et al., arXiv:1205.3005)."}, "notes": ["The bands, and so the gap, were made self-consistent with spin–orbit coupling, with no atom moved.", "The crystal has an inversion, which with time reversal keeps every level twofold, so no band's spins are split.", "Coordinates of k are in the reciprocal axes of the conventional cell.", "The remaining notes are on the crystal's structure and ground state.", "The gap of a halide in r²SCAN+rVV10 is typically 25 to 35% too narrow, by our tests."], "values": {"r²SCAN_gap_without_the_coupling_eV": 2.72, "r²SCAN_gap_with_the_coupling_eV": 2.72, "valence_top_at": "zone-boundary point k = (0.5, 0, 0.5)", "conduction_bottom_at": "near k = (0.42, 0.08, −0.08)", "valence_spin_splitting_meV": 0, "valence_spin_splitting_coefficient_α_eV_Å": 0, "conduction_spin_splitting_meV": 0, "conduction_spin_splitting_coefficient_α_eV_Å": 0}, "structure": {"cell": {"a": 5.237, "b": 7.851, "c": 7.93, "alpha": 67.55, "beta": 80.85, "gamma": 79.48}, "sites": [["Mo", "2i", -0.0101, 0.1323, 0.1379], ["Mo", "2i", 0.3176, 0.4709, 0.7175], ["N", "2i", 0.1895, 0.6906, 0.8126], ["N", "2i", 0.1722, 0.3104, 0.8956], ["F", "2i", 0.0521, 0.6, 0.5728], ["F", "2i", 0.1291, 0.0738, 0.6791], ["F", "2i", 0.218, 0.9041, 0.0267], ["F", "2i", 0.2942, 0.1063, 0.2399], ["F", "2i", 0.3721, 0.529, 0.1994], ["F", "2i", 0.5315, 0.6669, 0.4366]], "relaxed_in": "r²SCAN+rVV10", "starting_structure": "a calculated one from the Open Quantum Materials Database"}, "ground_state": {"method": "r²SCAN+rVV10", "program": "dft", "energy_above_hull_meV_per_atom": 84, "magnetic_order": "none"}, "notes_on_the_results": {"notes": ["Without the coupling, neither edge is a threefold level that lies clear of the other bands, so no split-off energy is given."]}, "run_times": {"this_property": ["r²SCAN single point (20 atoms, 36 k-points): 13 s on 4 vCPUs (AMD EPYC).", "r²SCAN single point (20 atoms, 150 k-points): 12 s on 16 vCPUs (AMD EPYC).", "r²SCAN single point with band energies, 2 runs (20 atoms, 36 k-points): 7 s (bands at 29 k-points) and 15 s (bands at 101 k-points) on 16 vCPUs (AMD EPYC).", "r²SCAN+SOC single point with band energies (20 atoms, 36 k-points, with a search for the band edges over many further k-points): 24 s on 16 vCPUs (AMD EPYC).", "Together these used 16 vCPU-minutes."]}}